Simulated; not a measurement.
{"material": "IrTe₂ on AlGaN₂(0001)", "family": "contacts to nitride semiconductors", "design": {"semiconductor": "AlGaN2", "face": "(0001)", "contact": "IrTe2"}, "name": "IrTe₂ on AlGaN₂(0001)", "semiconductor": "AlGaN2", "semiconductor_face": "(0001)", "contact": "IrTe2", "contact_structure": "relaxed from COD 9009106", "contact_space_group": "P-3m1", "spin": "none, so any magnetic order is left out", "terminating_element": null, "segregated_element": null, "method": "Periodic cells of alternating semiconductor and contact, each with two interfaces and its own orientation of the contact, which takes the strain. The learned potential PET-MAD chose each cell's endings and arrangement. Our DFT code then relaxed all but the semiconductor's middle in r²SCAN (PAW, 480 eV). A barrier joins r²SCAN's Fermi level to the bulk's HSE06 band edges through the electrostatic potential in that middle, with spin–orbit coupling in the valence edge. It is the named face's, and the interface energy is the mean of that face's and the opposite one's. The interface energy is against the bulk semiconductor and the strained contact, whose strain energy is the learned potential's, at the chemical potentials given, which are in the middle of any range that is left free, and against the pure element for any added atoms. That with no reservoir has each cell at the potentials that favour it least, of those that the two crystals allow with the difference between the two mixed elements held as given. A relaxation has settled once its forces are under 0.12 eV/Å and the next step promises under 0.03 eV, or once they are under 0.35 eV/Å and two steps have gained under 0.03 eV.", "check_against_measurements": {"summary": "This method failed its comparison with measurements on such contacts. Against published electron barriers of 13 contacts on GaN and AlN, it was 1.16 eV off (root mean square), though studies of n-type and p-type layers differ by more than that among themselves. Within one study, the difference between two contacts was 1.00 eV off, which is worse than the 0.42 eV of predicting none. AlGaN₂, BN, most compounds and interface energies are unchecked. That comparison came before the search was made to favour stoichiometric faces, and a rerun of most of its cases was still worse than predicting none. The calculated gaps of GaN and AlN are 3.15 and 5.61 eV, against a measured 3.43 (Liu et al., MRS Proceedings) and 6.02 (Physical Review B 82, 075208, 2010). So these values are this method's, and aren't known to be a real contact's.", "properties": {}}, "notes": ["across this face the ordered alloy is a stack of pure planes, and each face is tried with only three of its four endings, so which parent compound's layer the contact meets, and a surplus of up to a plane, needn't be a preference", "on this polar face the barrier is rough, as the potential's slope in the semiconductor's middle is followed in a straight line to the face", "every interface is clean and at 0 K; the search lets the outer 3 to 4 Å of each crystal mix, which for a reactive metal can take up most or all of the contact, as that may be only 11 Å thick", "the search is short and can miss the lowest arrangement, and the barriers have no image lowering or band bending", "the k-mesh is shifted to leave out the zone's centre, so states at a band's very edge aren't sampled; a negative barrier means that the Fermi level lies in the band, and its size is rough", "VASP supplied the band edges' small steps from the k-mesh to the true extrema, and the spin–orbit shift", "the two mixed elements' chemical potentials differ as the energies of formation of AlN and GaN do, or as nearly as the contact allows", "in choosing the cells, any more or less N than a stoichiometric face has was priced at whichever end of the semiconductor's range of chemical potentials favours it least", "AlGaN₂ is an ordered crystal, which stands for the alloy with equal parts", "the search could add or remove outer atoms, so the element that meets the contact needn't be the one that usually ends this face"], "electron_barrier_eV": 1.4, "hole_barrier_eV": 2.78, "hse06_band_gap_eV": 4.18, "interface_energy_J_per_m2": 1.37, "interface_energy_with_no_reservoir_J_per_m2": 1.67, "values_are": "means over the cells", "cells_without_a_result": 0, "barrier_standard_error_eV": 0.19, "barrier_standard_error_is": "from the 0.27 eV by which such a contact's cells usually scatter", "chemical_potentials_against_the_elements_eV": {"Al": -2.6, "Ga": -0.65, "N": -0.65, "Ir": -0.46, "Te": -0.23}, "cells": [{"contact_face": "(0001)", "contact_strains_percent": [5.1, 5.1], "area_angstrom2": 60.0, "formula": "Al28Ga35Ir9N63Te25", "electron_barrier_eV": 1.47, "hole_barrier_eV": 2.71, "interface_energy_J_per_m2": 1.49, "rough_electron_barrier_at_the_opposite_face_eV": 2.15, "k_mesh": [4, 4, 1], "largest_force_eV_per_angstrom": 0.055, "relaxation_settled": true, "thickest_mixed_layer_angstrom": 0.0, "contact_atoms": 34, "contact_atoms_over_3.6_angstrom_from_the_semiconductors": 24, "structure_from_the_learned_potential": {"lattice_angstrom": [[-1.573, 8.172, 0.0], [-6.291, -5.448, 0.0], [0.801, -1.415, 40.144]], "species": ["Te", "Te", "Te", "Te", "Te", "Ir", "Te", "Te", "Te", "N", "N", "N", "N", "N", "N", "N", "Ga", "Ga", "Ga", "Ga", "Ga", "Ga", "Ga", "N", "N", "N", "N", "N", "N", "N", "Al", "Al", "Al", "Al", "Al", "Al", "Al", "N", "N", "N", "N", "N", "N", "N", "Ga", "Ga", "Ga", "Ga", "Ga", "Ga", "Ga", "N", "N", "N", "N", "N", "N", "N", "Al", "Al", "Al", "Al", "Al", "Al", "Al", "N", "N", "N", "N", "N", "N", "N", "Ga", "Ga", "Ga", "Ga", "Ga", "Ga", "Ga", "N", "N", "N", "N", "N", "N", "N", "Al", "Al", "Al", "Al", "Al", "Al", "Al", "N", "N", "N", "N", "N", "N", "N", "Ga", "Ga", "Ga", "Ga", "Ga", "Ga", "Ga", "N", "N", "N", "N", "N", "N", "N", "Al", "Al", "Al", "Al", "Al", "Al", "Al", "N", "N", "N", "N", "N", "N", "N", "Ga", "Ga", "Ga", "Ga", "Ga", "Ga", "Ga", "Te", "Te", "Te", "Te", "Te", "Te", "Te", "Te", "Te", "Ir", "Ir", "Ir", "Ir", "Te", "Te", "Te", "Te", "Te", "Te", "Te", "Te", "Ir", "Ir", "Ir", "Ir"], "cartesian_positions_angstrom": [[-3.109, 2.615, -15.566], [-5.509, -4.182, -15.524], [-2.318, -1.42, -15.469], [-6.271, -0.06, -15.387], [-4.705, -2.165, -12.575], [-6.286, -0.01, -12.644], [-4.892, 2.34, -12.583], [-1.603, 7.559, -12.553], [-1.419, 3.109, -12.588], [-4.729, -2.668, -10.544], [-1.555, 8.107, -10.523], [-1.538, 2.772, -10.534], [-4.76, 2.688, -10.53], [-6.287, -0.01, -10.503], [-3.139, 5.441, -10.484], [-3.134, 0.003, -10.471], [-6.274, -3.656, -9.902], [-4.668, 4.564, -9.92], [-3.121, 1.756, -9.884], [-1.66, -0.963, -9.86], [-4.682, -0.822, -9.817], [-1.601, 4.617, -9.829], [-6.298, 1.756, -9.776], [-6.291, -3.646, -7.952], [-4.742, 4.53, -7.939], [-3.142, 1.844, -7.919], [-6.288, 1.809, -7.864], [-4.726, -0.91, -7.868], [-1.56, 4.536, -7.876], [-1.563, -0.904, -7.876], [-3.153, 5.447, -7.338], [-3.137, 0.008, -7.329], [-4.719, -2.729, -7.327], [-1.57, 2.728, -7.323], [-4.711, 2.736, -7.314], [-0.011, -0.006, -7.306], [-6.291, -0.015, -7.279], [-4.722, -2.728, -5.438], [-6.294, 0.002, -5.404], [-3.147, 0.005, -5.433], [-4.716, 2.726, -5.43], [0.002, 0.005, -5.424], [-1.568, 2.72, -5.436], [-3.153, 5.444, -5.438], [-6.29, -3.63, -4.754], [-1.581, 4.538, -4.759], [-4.715, -0.909, -4.76], [-6.289, 1.821, -4.754], [-1.576, -0.91, -4.765], [-3.143, 1.816, -4.759], [-4.72, 4.542, -4.759], [-6.291, -3.632, -2.798], [-1.573, 4.54, -2.798], [-4.718, -0.908, -2.798], [-6.291, 1.816, -2.798], [-1.573, -0.908, -2.798], [-3.145, 1.816, -2.798], [-4.718, 4.54, -2.798], [-4.718, -2.724, -2.226], [-6.291, 0.0, -2.226], [-3.145, 0.0, -2.226], [-4.718, 2.724, -2.226], [0.0, 0.0, -2.226], [-1.573, 2.724, -2.226], [-3.145, 5.448, -2.226], [-4.718, -2.724, -0.334], [-6.291, 0.0, -0.334], [-3.145, 0.0, -0.334], [-4.718, 2.724, -0.334], [0.0, 0.0, -0.334], [-1.573, 2.724, -0.334], [-3.145, 5.448, -0.334], [-6.291, -3.632, 0.334], [-1.573, 4.54, 0.334], [-4.718, -0.908, 0.334], [-6.291, 1.816, 0.334], [-1.573, -0.908, 0.334], [-3.145, 1.816, 0.334], [-4.718, 4.54, 0.334], [-6.291, -3.632, 2.3], [-1.573, 4.54, 2.3], [-4.718, -0.908, 2.3], [-6.291, 1.816, 2.3], [-1.573, -0.908, 2.3], [-3.145, 1.816, 2.3], [-4.718, 4.54, 2.3], [-4.718, -2.724, 2.872], [-6.291, 0.0, 2.872], [-3.145, 0.0, 2.872], [-4.718, 2.724, 2.872], [0.0, 0.0, 2.872], [-1.573, 2.724, 2.872], [-3.145, 5.448, 2.872], [-4.73, -2.718, 4.772], [-6.283, 0.003, 4.772], [-3.154, 0.005, 4.772], [-4.721, 2.715, 4.773], [0.009, 0.006, 4.773], [-1.575, 2.712, 4.772], [-3.147, 5.448, 4.778], [-6.292, -3.632, 5.441], [-1.559, 4.531, 5.401], [-4.717, -0.907, 5.438], [-6.292, 1.814, 5.438], [-1.573, -0.89, 5.401], [-3.148, 1.817, 5.438], [-4.735, 4.532, 5.401], [-1.574, -0.883, 7.364], [-1.549, 4.526, 7.364], [-6.292, -3.633, 7.434], [-6.294, 1.813, 7.43], [-4.715, -0.91, 7.43], [-3.147, 1.818, 7.429], [-4.741, 4.524, 7.363], [-3.146, 5.447, 7.802], [-4.72, 2.73, 7.972], [-4.711, -2.731, 7.971], [-6.296, -0.005, 7.972], [-0.009, -0.004, 7.972], [-3.14, -0.003, 7.972], [-1.573, 2.732, 7.972], [-3.149, 5.448, 9.622], [-4.714, 2.738, 9.913], [-4.7, -2.737, 9.91], [-6.309, -0.002, 9.912], [-6.314, -5.458, 9.911], [-3.138, -0.014, 9.913], [-1.574, 2.747, 9.912], [-4.633, 4.586, 10.481], [-6.297, 1.829, 10.549], [-4.73, -0.918, 10.552], [-1.578, -1.007, 10.481], [-1.658, 4.592, 10.479], [-6.293, -3.632, 10.552], [-3.135, 1.813, 10.551], [-3.138, 5.443, 12.681], [-6.218, 1.853, 13.228], [-4.784, -0.86, 13.224], [-3.186, 1.737, 13.227], [-6.289, -3.636, 13.194], [-1.536, 3.52, 16.644], [-5.468, 4.876, 16.636], [-2.325, 7.613, 16.644], [-4.682, 0.804, 16.683], [-3.112, 5.338, 17.997], [-6.257, 2.62, 18.012], [-2.324, 1.258, 18.014], [-5.47, -1.471, 18.001], [-3.114, -1.023, 19.095], [-6.255, -3.735, 19.098], [-3.899, 3.078, 19.101], [-7.048, 0.339, 19.094], [-1.52, 9.874, 22.184], [-4.698, 7.118, 22.173], [-0.746, 5.758, 22.18], [-3.896, 3.063, 22.216], [-2.323, 7.583, 23.285], [-5.462, 4.864, 23.39], [-1.538, 3.505, 23.37], [-4.682, 0.783, 23.354]]}, "structure_relaxed_in_r2scan": {"lattice_angstrom": [[-1.573, 8.172, 0.0], [-6.291, -5.448, 0.0], [0.827, -1.38, 40.185]], "species": ["Te", "Te", "Te", "Te", "Te", "Ir", "Te", "Te", "Te", "N", "N", "N", "N", "N", "N", "N", "Ga", "Ga", "Ga", "Ga", "Ga", "Ga", "Ga", "N", "N", "N", "N", "N", "N", "N", "Al", "Al", "Al", "Al", "Al", "Al", "Al", "N", "N", "N", "N", "N", "N", "N", "Ga", "Ga", "Ga", "Ga", "Ga", "Ga", "Ga", "N", "N", "N", "N", "N", "N", "N", "Al", "Al", "Al", "Al", "Al", "Al", "Al", "N", "N", "N", "N", "N", "N", "N", "Ga", "Ga", "Ga", "Ga", "Ga", "Ga", "Ga", "N", "N", "N", "N", "N", "N", "N", "Al", "Al", "Al", "Al", "Al", "Al", "Al", "N", "N", "N", "N", "N", "N", "N", "Ga", "Ga", "Ga", "Ga", "Ga", "Ga", "Ga", "N", "N", "N", "N", "N", "N", "N", "Al", "Al", "Al", "Al", "Al", "Al", "Al", "N", "N", "N", "N", "N", "N", "N", "Ga", "Ga", "Ga", "Ga", "Ga", "Ga", "Ga", "Te", "Te", "Te", "Te", "Te", "Te", "Te", "Te", "Te", "Ir", "Ir", "Ir", "Ir", "Te", "Te", "Te", "Te", "Te", "Te", "Te", "Te", "Ir", "Ir", "Ir", "Ir"], "cartesian_positions_angstrom": [[-3.138, 2.632, -15.538], [-5.541, -4.186, -15.495], [-2.347, -1.417, -15.446], [-6.306, -0.059, -15.377], [-4.699, -2.151, -12.598], [-6.301, -0.01, -12.623], [-4.865, 2.336, -12.577], [-1.598, 7.581, -12.568], [-1.457, 3.106, -12.585], [-4.726, -2.662, -10.549], [-1.554, 8.112, -10.512], [-1.54, 2.774, -10.511], [-4.752, 2.688, -10.508], [-6.286, -0.004, -10.478], [-3.142, 5.441, -10.444], [-3.131, 0.012, -10.43], [-6.273, -3.652, -9.911], [-4.68, 4.567, -9.928], [-3.12, 1.772, -9.877], [-1.647, -0.954, -9.863], [-4.684, -0.826, -9.819], [-1.598, 4.613, -9.825], [-6.298, 1.764, -9.774], [-6.288, -3.645, -7.946], [-4.745, 4.53, -7.925], [-3.14, 1.846, -7.897], [-6.286, 1.809, -7.852], [-4.727, -0.911, -7.855], [-1.558, 4.537, -7.859], [-1.559, -0.903, -7.86], [-3.154, 5.446, -7.345], [-3.136, 0.008, -7.337], [-4.72, -2.729, -7.326], [-1.566, 2.727, -7.322], [-4.71, 2.737, -7.311], [-0.008, -0.004, -7.306], [-6.29, -0.013, -7.279], [-4.721, -2.728, -5.428], [-6.292, 0.002, -5.396], [-3.146, 0.005, -5.428], [-4.714, 2.725, -5.419], [0.004, 0.005, -5.415], [-1.565, 2.719, -5.426], [-3.152, 5.443, -5.433], [-6.288, -3.631, -4.755], [-1.58, 4.538, -4.764], [-4.713, -0.909, -4.764], [-6.288, 1.82, -4.756], [-1.575, -0.911, -4.772], [-3.141, 1.814, -4.764], [-4.719, 4.541, -4.762], [-6.291, -3.632, -2.798], [-1.573, 4.54, -2.798], [-4.718, -0.908, -2.798], [-6.291, 1.816, -2.798], [-1.573, -0.908, -2.798], [-3.145, 1.816, -2.798], [-4.718, 4.54, -2.798], [-4.718, -2.724, -2.226], [-6.291, 0.0, -2.226], [-3.145, 0.0, -2.226], [-4.718, 2.724, -2.226], [0.0, 0.0, -2.226], [-1.573, 2.724, -2.226], [-3.145, 5.448, -2.226], [-4.718, -2.724, -0.334], [-6.291, 0.0, -0.334], [-3.145, 0.0, -0.334], [-4.718, 2.724, -0.334], [0.0, 0.0, -0.334], [-1.573, 2.724, -0.334], [-3.145, 5.448, -0.334], [-6.291, -3.632, 0.334], [-1.573, 4.54, 0.334], [-4.718, -0.908, 0.334], [-6.291, 1.816, 0.334], [-1.573, -0.908, 0.334], [-3.145, 1.816, 0.334], [-4.718, 4.54, 0.334], [-6.291, -3.632, 2.3], [-1.573, 4.54, 2.3], [-4.718, -0.908, 2.3], [-6.291, 1.816, 2.3], [-1.573, -0.908, 2.3], [-3.145, 1.816, 2.3], [-4.718, 4.54, 2.3], [-4.718, -2.724, 2.872], [-6.291, 0.0, 2.872], [-3.145, 0.0, 2.872], [-4.718, 2.724, 2.872], [0.0, 0.0, 2.872], [-1.573, 2.724, 2.872], [-3.145, 5.448, 2.872], [-4.728, -2.719, 4.766], [-6.281, 0.002, 4.766], [-3.153, 0.003, 4.766], [-4.718, 2.713, 4.766], [0.012, 0.005, 4.766], [-1.572, 2.711, 4.767], [-3.144, 5.446, 4.772], [-6.289, -3.633, 5.444], [-1.555, 4.529, 5.405], [-4.717, -0.908, 5.441], [-6.29, 1.812, 5.44], [-1.571, -0.891, 5.402], [-3.146, 1.815, 5.439], [-4.734, 4.53, 5.402], [-1.571, -0.884, 7.351], [-1.545, 4.524, 7.355], [-6.288, -3.634, 7.421], [-6.291, 1.811, 7.415], [-4.716, -0.911, 7.417], [-3.144, 1.814, 7.414], [-4.739, 4.524, 7.35], [-3.144, 5.445, 7.807], [-4.716, 2.727, 7.977], [-4.706, -2.731, 7.984], [-6.293, -0.004, 7.99], [-0.006, -0.008, 7.979], [-3.139, -0.008, 7.979], [-1.571, 2.729, 7.981], [-3.143, 5.442, 9.615], [-4.703, 2.732, 9.888], [-4.693, -2.743, 9.903], [-6.301, 0.005, 9.913], [-6.314, -5.461, 9.898], [-3.136, -0.026, 9.894], [-1.571, 2.742, 9.9], [-4.624, 4.573, 10.505], [-6.289, 1.84, 10.573], [-4.723, -0.922, 10.582], [-1.577, -1.016, 10.49], [-1.649, 4.59, 10.5], [-6.29, -3.635, 10.546], [-3.136, 1.8, 10.561], [-3.104, 5.38, 12.652], [-6.251, 2.118, 13.206], [-4.759, -0.91, 13.224], [-3.165, 1.655, 13.196], [-6.262, -3.627, 13.189], [-1.574, 3.521, 16.757], [-5.499, 4.879, 16.753], [-2.362, 7.616, 16.761], [-4.713, 0.807, 16.79], [-3.149, 5.327, 18.11], [-6.292, 2.608, 18.115], [-2.362, 1.247, 18.126], [-5.505, -1.483, 18.114], [-3.148, -1.031, 19.208], [-6.289, -3.748, 19.211], [-3.938, 3.064, 19.21], [-7.081, 0.332, 19.203], [-1.524, 9.926, 22.252], [-4.706, 7.164, 22.25], [-0.749, 5.803, 22.244], [-3.903, 3.115, 22.272], [-2.328, 7.631, 23.347], [-5.468, 4.906, 23.464], [-1.545, 3.553, 23.437], [-4.686, 0.835, 23.415]]}}, {"contact_face": "(0001)", "contact_strains_percent": [5.1, 5.1], "area_angstrom2": 60.0, "formula": "Al28Ga31Ir10N56Te24", "electron_barrier_eV": 1.33, "hole_barrier_eV": 2.86, "interface_energy_J_per_m2": 1.25, "rough_electron_barrier_at_the_opposite_face_eV": 2.08, "k_mesh": [4, 4, 1], "largest_force_eV_per_angstrom": 0.146, "relaxation_settled": true, "thickest_mixed_layer_angstrom": 0.0, "contact_atoms": 34, "contact_atoms_over_3.6_angstrom_from_the_semiconductors": 24, "structure_from_the_learned_potential": {"lattice_angstrom": [[-1.573, 8.172, 0.0], [-6.291, -5.448, 0.0], [-0.113, 3.336, 37.339]], "species": ["Te", "Te", "Te", "Te", "Te", "Te", "Te", "Te", "Ga", "Ga", "Ga", "N", "N", "N", "N", "N", "N", "N", "Al", "Al", "Al", "Al", "Al", "Al", "Al", "N", "N", "N", "N", "N", "N", "N", "Ga", "Ga", "Ga", "Ga", "Ga", "Ga", "Ga", "N", "N", "N", "N", "N", "N", "N", "Al", "Al", "Al", "Al", "Al", "Al", "Al", "N", "N", "N", "N", "N", "N", "N", "Ga", "Ga", "Ga", "Ga", "Ga", "Ga", "Ga", "N", "N", "N", "N", "N", "N", "N", "Al", "Al", "Al", "Al", "Al", "Al", "Al", "N", "N", "N", "N", "N", "N", "N", "Ga", "Ga", "Ga", "Ga", "Ga", "Ga", "Ga", "N", "N", "N", "N", "N", "N", "N", "Al", "Al", "Al", "Al", "Al", "Al", "Al", "N", "N", "N", "N", "N", "N", "N", "Ga", "Ga", "Ga", "Ga", "Ga", "Ga", "Ga", "Te", "Te", "Te", "Te", "Ir", "Ir", "Te", "Te", "Te", "Te", "Ir", "Ir", "Ir", "Ir", "Te", "Te", "Te", "Te", "Te", "Te", "Te", "Te", "Ir", "Ir", "Ir", "Ir"], "cartesian_positions_angstrom": [[-3.539, 5.083, -13.807], [-5.919, -1.758, -13.83], [-2.752, 0.971, -13.542], [-6.723, 2.333, -13.547], [-5.477, -1.544, -10.878], [-3.876, 4.991, -10.825], [-2.811, 1.517, -10.123], [-6.656, 1.979, -10.098], [-1.455, 4.721, -9.828], [-6.335, -3.757, -9.769], [-1.672, -0.871, -9.743], [-1.559, 4.556, -7.932], [-6.292, -3.643, -7.871], [-1.58, -0.914, -7.847], [-6.333, 1.836, -7.918], [-4.707, 4.545, -7.854], [-4.728, -0.909, -7.838], [-3.109, 1.79, -7.94], [-4.714, 2.774, -7.39], [-3.208, -0.037, -7.295], [-4.66, -2.696, -7.343], [-1.56, 2.735, -7.309], [-3.189, 5.416, -7.298], [-6.238, -0.019, -7.315], [-0.02, 0.004, -7.244], [-4.726, -2.731, -5.421], [-6.304, 0.013, -5.429], [-3.138, 0.008, -5.413], [-4.715, 2.7, -5.474], [-0.001, 0.003, -5.396], [-1.578, 2.734, -5.44], [-3.137, 5.448, -5.416], [-6.286, -3.619, -4.749], [-1.573, 4.551, -4.748], [-4.723, -0.913, -4.771], [-6.28, 1.816, -4.75], [-1.579, -0.913, -4.743], [-3.15, 1.818, -4.753], [-4.724, 4.528, -4.78], [-6.291, -3.632, -2.798], [-1.573, 4.54, -2.798], [-4.718, -0.908, -2.798], [-6.291, 1.816, -2.798], [-1.573, -0.908, -2.798], [-3.145, 1.816, -2.798], [-4.718, 4.54, -2.798], [-4.718, -2.724, -2.226], [-6.291, 0.0, -2.226], [-3.145, 0.0, -2.226], [-4.718, 2.724, -2.226], [0.0, 0.0, -2.226], [-1.573, 2.724, -2.226], [-3.145, 5.448, -2.226], [-4.718, -2.724, -0.334], [-6.291, 0.0, -0.334], [-3.145, 0.0, -0.334], [-4.718, 2.724, -0.334], [0.0, 0.0, -0.334], [-1.573, 2.724, -0.334], [-3.145, 5.448, -0.334], [-6.291, -3.632, 0.334], [-1.573, 4.54, 0.334], [-4.718, -0.908, 0.334], [-6.291, 1.816, 0.334], [-1.573, -0.908, 0.334], [-3.145, 1.816, 0.334], [-4.718, 4.54, 0.334], [-6.291, -3.632, 2.3], [-1.573, 4.54, 2.3], [-4.718, -0.908, 2.3], [-6.291, 1.816, 2.3], [-1.573, -0.908, 2.3], [-3.145, 1.816, 2.3], [-4.718, 4.54, 2.3], [-4.718, -2.724, 2.872], [-6.291, 0.0, 2.872], [-3.145, 0.0, 2.872], [-4.718, 2.724, 2.872], [0.0, 0.0, 2.872], [-1.573, 2.724, 2.872], [-3.145, 5.448, 2.872], [-4.72, -2.724, 4.763], [-6.294, 0.001, 4.779], [-3.143, -0.002, 4.768], [-4.723, 2.723, 4.77], [-0.002, 0.004, 4.77], [-1.57, 2.725, 4.782], [-3.145, 5.45, 4.778], [-6.281, -3.633, 5.43], [-1.575, 4.542, 5.426], [-4.714, -0.912, 5.418], [-6.298, 1.822, 5.425], [-1.57, -0.902, 5.428], [-3.151, 1.813, 5.416], [-4.725, 4.541, 5.417], [-4.73, 4.542, 7.378], [-4.706, -0.91, 7.379], [-3.151, 1.81, 7.386], [-6.305, 1.825, 7.403], [-6.271, -3.635, 7.41], [-1.57, -0.905, 7.407], [-1.574, 4.539, 7.44], [-1.568, 2.688, 7.91], [-6.251, 0.01, 7.922], [-3.188, 5.452, 7.934], [-4.724, 2.736, 7.944], [-3.15, -0.004, 7.963], [-0.01, 0.008, 7.99], [-4.701, -2.707, 7.998], [-4.739, 2.71, 9.825], [-1.56, 2.703, 9.835], [-6.264, -0.002, 9.836], [-3.195, 5.409, 9.859], [-3.134, 0.003, 9.854], [-4.667, -2.67, 9.893], [-0.043, 0.036, 9.941], [-1.571, 4.543, 10.095], [-3.161, 1.816, 10.468], [-6.307, 1.817, 10.485], [-1.618, -0.951, 10.543], [-6.244, -3.555, 10.543], [-4.765, 4.468, 10.711], [-4.688, -0.851, 10.72], [-3.191, 2.018, 13.069], [-6.41, 1.617, 13.078], [-2.353, -1.757, 13.108], [-5.72, -2.753, 13.145], [-5.053, 3.971, 13.192], [-4.556, -0.314, 13.21], [-2.136, 6.594, 16.017], [-5.217, 3.866, 15.895], [-1.307, 2.49, 16.01], [-4.497, -0.243, 15.906], [-2.911, -2.043, 17.178], [-6.032, -4.763, 17.155], [-3.696, 2.025, 17.157], [-6.84, -0.691, 17.162], [-2.119, 0.232, 18.43], [-5.26, -2.502, 18.431], [-2.916, 4.296, 18.423], [-6.052, 1.584, 18.421], [-2.114, 6.547, 21.191], [-5.222, 3.903, 21.217], [-1.295, 2.533, 21.199], [-4.453, -0.268, 21.194], [-2.885, -2.06, 22.548], [-6.017, -4.736, 22.499], [-3.656, 2.07, 22.497], [-6.824, -0.708, 22.524]]}, "structure_relaxed_in_r2scan": {"lattice_angstrom": [[-1.573, 8.172, 0.0], [-6.291, -5.448, 0.0], [-0.069, 3.197, 37.214]], "species": ["Te", "Te", "Te", "Te", "Te", "Te", "Te", "Te", "Ga", "Ga", "Ga", "N", "N", "N", "N", "N", "N", "N", "Al", "Al", "Al", "Al", "Al", "Al", "Al", "N", "N", "N", "N", "N", "N", "N", "Ga", "Ga", "Ga", "Ga", "Ga", "Ga", "Ga", "N", "N", "N", "N", "N", "N", "N", "Al", "Al", "Al", "Al", "Al", "Al", "Al", "N", "N", "N", "N", "N", "N", "N", "Ga", "Ga", "Ga", "Ga", "Ga", "Ga", "Ga", "N", "N", "N", "N", "N", "N", "N", "Al", "Al", "Al", "Al", "Al", "Al", "Al", "N", "N", "N", "N", "N", "N", "N", "Ga", "Ga", "Ga", "Ga", "Ga", "Ga", "Ga", "N", "N", "N", "N", "N", "N", "N", "Al", "Al", "Al", "Al", "Al", "Al", "Al", "N", "N", "N", "N", "N", "N", "N", "Ga", "Ga", "Ga", "Ga", "Ga", "Ga", "Ga", "Te", "Te", "Te", "Te", "Ir", "Ir", "Te", "Te", "Te", "Te", "Ir", "Ir", "Ir", "Ir", "Te", "Te", "Te", "Te", "Te", "Te", "Te", "Te", "Ir", "Ir", "Ir", "Ir"], "cartesian_positions_angstrom": [[-3.55, 5.23, -13.498], [-5.897, -1.605, -13.514], [-2.728, 1.131, -13.372], [-6.718, 2.493, -13.37], [-5.325, -1.382, -10.627], [-4.168, 5.021, -10.624], [-2.744, 1.565, -10.167], [-6.702, 2.06, -10.195], [-1.626, 4.433, -9.852], [-6.243, -3.696, -9.754], [-1.595, -0.874, -9.748], [-1.581, 4.525, -7.9], [-6.285, -3.642, -7.845], [-1.57, -0.916, -7.839], [-6.331, 1.824, -7.917], [-4.707, 4.547, -7.864], [-4.728, -0.924, -7.842], [-3.102, 1.789, -7.911], [-4.715, 2.749, -7.408], [-3.194, -0.032, -7.313], [-4.668, -2.708, -7.324], [-1.565, 2.724, -7.284], [-3.171, 5.413, -7.299], [-6.267, -0.021, -7.355], [-0.002, -0.007, -7.252], [-4.72, -2.735, -5.409], [-6.3, 0.005, -5.439], [-3.141, -0.002, -5.415], [-4.713, 2.704, -5.471], [-0.0, -0.002, -5.389], [-1.573, 2.725, -5.409], [-3.139, 5.445, -5.407], [-6.285, -3.628, -4.75], [-1.568, 4.547, -4.757], [-4.725, -0.913, -4.777], [-6.278, 1.81, -4.766], [-1.579, -0.915, -4.751], [-3.152, 1.812, -4.765], [-4.719, 4.522, -4.78], [-6.291, -3.632, -2.798], [-1.573, 4.54, -2.798], [-4.718, -0.908, -2.798], [-6.291, 1.816, -2.798], [-1.573, -0.908, -2.798], [-3.145, 1.816, -2.798], [-4.718, 4.54, -2.798], [-4.718, -2.724, -2.226], [-6.291, 0.0, -2.226], [-3.145, 0.0, -2.226], [-4.718, 2.724, -2.226], [0.0, 0.0, -2.226], [-1.573, 2.724, -2.226], [-3.145, 5.448, -2.226], [-4.718, -2.724, -0.334], [-6.291, 0.0, -0.334], [-3.145, 0.0, -0.334], [-4.718, 2.724, -0.334], [0.0, 0.0, -0.334], [-1.573, 2.724, -0.334], [-3.145, 5.448, -0.334], [-6.291, -3.632, 0.334], [-1.573, 4.54, 0.334], [-4.718, -0.908, 0.334], [-6.291, 1.816, 0.334], [-1.573, -0.908, 0.334], [-3.145, 1.816, 0.334], [-4.718, 4.54, 0.334], [-6.291, -3.632, 2.3], [-1.573, 4.54, 2.3], [-4.718, -0.908, 2.3], [-6.291, 1.816, 2.3], [-1.573, -0.908, 2.3], [-3.145, 1.816, 2.3], [-4.718, 4.54, 2.3], [-4.718, -2.724, 2.872], [-6.291, 0.0, 2.872], [-3.145, 0.0, 2.872], [-4.718, 2.724, 2.872], [0.0, 0.0, 2.872], [-1.573, 2.724, 2.872], [-3.145, 5.448, 2.872], [-4.723, -2.724, 4.762], [-6.296, 0.001, 4.775], [-3.145, -0.002, 4.765], [-4.725, 2.722, 4.768], [-0.006, 0.002, 4.768], [-1.572, 2.724, 4.778], [-3.147, 5.449, 4.774], [-6.285, -3.635, 5.432], [-1.577, 4.541, 5.428], [-4.717, -0.911, 5.419], [-6.302, 1.821, 5.428], [-1.573, -0.905, 5.43], [-3.153, 1.812, 5.417], [-4.727, 4.541, 5.419], [-4.737, 4.542, 7.373], [-4.714, -0.908, 7.374], [-3.157, 1.812, 7.378], [-6.314, 1.824, 7.397], [-6.281, -3.637, 7.404], [-1.577, -0.907, 7.401], [-1.581, 4.538, 7.422], [-1.575, 2.691, 7.92], [-6.262, 0.008, 7.932], [-3.193, 5.449, 7.945], [-4.732, 2.733, 7.95], [-3.156, -0.003, 7.969], [-0.019, 0.006, 8.002], [-4.709, -2.708, 8.002], [-4.747, 2.704, 9.818], [-1.569, 2.703, 9.834], [-6.276, -0.0, 9.834], [-3.204, 5.409, 9.857], [-3.142, 0.004, 9.848], [-4.685, -2.67, 9.885], [-0.056, 0.032, 9.943], [-1.582, 4.545, 10.131], [-3.171, 1.814, 10.482], [-6.316, 1.817, 10.5], [-1.636, -0.955, 10.563], [-6.253, -3.554, 10.549], [-4.782, 4.463, 10.717], [-4.697, -0.846, 10.72], [-3.213, 2.054, 13.071], [-6.407, 1.636, 13.088], [-2.364, -1.746, 13.118], [-5.705, -2.709, 13.152], [-5.062, 4.0, 13.188], [-4.564, -0.29, 13.207], [-2.082, 6.589, 16.028], [-5.17, 3.883, 15.916], [-1.219, 2.491, 16.011], [-4.438, -0.219, 15.93], [-2.861, -2.034, 17.198], [-5.986, -4.765, 17.192], [-3.648, 2.037, 17.168], [-6.782, -0.696, 17.172], [-2.092, 0.239, 18.458], [-5.206, -2.511, 18.485], [-2.879, 4.297, 18.457], [-5.997, 1.57, 18.451], [-2.054, 6.579, 21.299], [-5.18, 3.898, 21.31], [-1.251, 2.517, 21.29], [-4.397, -0.244, 21.294], [-2.829, -2.035, 22.631], [-5.965, -4.732, 22.614], [-3.613, 2.061, 22.588], [-6.764, -0.684, 22.595]]}}], "notes_on_the_results": {"notes": ["the search could add or remove atoms at the chemical potentials given, as if from a reservoir, and the interface energy includes what that gained; had the two crystals been their only source, with pure elements left over or the alloy's proportions shifted, the same cells would give 1.67 J/m², or less if those elements reacted in turn"]}, "run_times": ["structure search with the learned potential PET-MAD, 4 runs (149 to 180 atoms): 598 to 1,003 s each on 16 vCPUs (AMD EPYC, Intel Xeon).", "r²SCAN relaxation in our DFT code, 2 runs (149 to 160 atoms): 249 to 537 s each on 16 vCPUs (Intel Xeon).", "r²SCAN single point in our DFT code (160 atoms): 983 s on 16 vCPUs (Intel Xeon).", "r²SCAN single point in our DFT code (149 atoms): 351 s on 16 vCPUs (Intel Xeon)."]}